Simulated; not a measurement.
{"material": "amorphous Pb₂₉Zn₁₇La₁₀Te₄₄ oxide", "family": "optical oxide films and glasses", "design": {"base": "Te", "second": "Zn", "second_percent": 17, "third": "La", "third_percent": 10, "fourth": "Pb", "fourth_percent": 29}, "nominal_atomic_percent": {"La": 4.02, "O": 59.84, "Pb": 11.65, "Te": 17.67, "Zn": 6.83}, "method": "One cell of this glass, which learned potentials quenched from the melt and DFT then relaxed. One cell's values scatter about the glass's. Springs kept the hot anions from pairing. So fast a quench leaves more disorder than a real glass has, and the composition may really crystallise or unmix. VASP then calculated the cells in r²SCAN+rVV10 at one k-point, without spin. A cell counts as relaxed if no force is over 0.15 eV/Å. A learned potential proposes how the ions follow a strain or a field, and directions in which it slides are pinned. That can leave one cell's modulus a fifth too high. The moduli are Voigt's averages, an upper bound. Neighbours are counted within 1.32 times the cation's usual distance to its three nearest anions, and their means are over the cations. The mean bond length averages each kind of bond's median. The formation energy is from the elements' crystals and molecules, whose runs had their own cutoff and k-meshes, with no correction. The electrons' responses are plain r²SCAN's. The spectrum is of independent electrons on a finer mesh, with the empty bands raised by HSE06's shift. Tauc's line is fitted where α is 30,000 to 200,000 per cm, and no gap is given where it ends well below the cells' lowest transitions. The index is at 633 nm, from ε∞ in a finite field, with that spectrum's dispersion.", "check_against_measurements": {"summary": "Against measurements on dense films and bulk glasses of oxides and oxynitrides, this method's mean error, and its root-mean-square error in a change, were: density 1% low and 5% (45 cases); Young's modulus 18% low and 21% (29 cases); index 1% high and 3% (34 cases); dielectric constant κ 3% low and 37% (76 cases); Tauc gap 13% low and 23% (31 cases, and 1 with no value). Over amorphous materials of all sorts, they were 1% high and 2% for 50 bond lengths, and 1% high and 13% for 53 coordination numbers. No formation energy or thermal conductivity was compared.", "properties": {"density": {"bar": "met", "least_change_taken_as_resolved": "12%"}, "Young's modulus": {"bar": "missed, with an error in a change of 21% (23% among films), against a bar of 11% and 64% for predicting no change", "least_change_taken_as_resolved": "26%"}, "refractive index": {"bar": "missed, with an error in a change of 4.1% among films, against a bar of 3.5% and 19% for predicting no change", "least_change_taken_as_resolved": "7%"}, "dielectric constant κ": {"bar": "missed, with an error in a change of 37% (45% among films), against a bar of 15% and 90% for predicting no change", "least_change_taken_as_resolved": "57%"}, "Tauc gap": {"bar": "missed, with an error in a change of 23%, against a bar of 9% and 39% for predicting no change", "least_change_taken_as_resolved": "26%"}, "mean bond length": {"bar": "missed, with an error in a change of 2.7% among films, against a bar of 2% and 22% for predicting no change", "least_change_taken_as_resolved": "4%"}, "mean coordination number": {"bar": "missed, with an error in a change of 13% (15% among films), against a bar of 10% and 69% for predicting no change", "least_change_taken_as_resolved": "17%"}}}, "atoms_in_the_cell": {"La": 4, "O": 61, "Pb": 12, "Te": 18, "Zn": 7}, "density_g_per_cm3": 6.49, "youngs_modulus_gpa": 39.36, "mean_coordination": 4.634, "mean_bond_length_angstrom": 2.193, "formation_energy_ev_per_atom": -1.509, "bulk_modulus_gpa": 33.918, "shear_modulus_gpa": 15.062, "failures": [], "structure_from_the_learned_potential": {"cubic_cell_side_angstrom": 11.989, "positions_angstrom": {"La": [[2.461, 2.302, 10.753], [2.539, 9.56, 10.414], [2.419, 0.35, 7.321], [7.543, 6.963, 5.712]], "O": [[1.242, 6.087, 3.265], [8.0, 1.789, 8.851], [1.475, 4.451, 6.343], [11.701, 3.731, 4.509], [7.215, 11.367, 3.973], [0.014, 11.503, 7.269], [2.947, 3.886, 0.486], [0.571, 7.351, 8.518], [6.235, 2.945, 0.626], [1.21, 1.929, 8.723], [10.01, 10.259, 4.822], [2.794, 11.428, 5.053], [0.376, 5.885, 0.447], [11.384, 1.554, 2.803], [3.399, 2.488, 6.008], [1.597, 0.102, 11.735], [3.76, 7.455, 5.839], [0.199, 2.698, 11.71], [5.893, 5.029, 5.238], [0.771, 9.192, 0.537], [6.533, 7.511, 7.782], [4.826, 9.92, 4.511], [2.012, 9.962, 8.106], [7.41, 8.251, 11.504], [10.396, 5.598, 2.528], [10.93, 7.73, 10.834], [3.765, 7.72, 8.727], [7.397, 0.657, 11.314], [3.542, 11.646, 9.636], [0.21, 10.043, 9.994], [9.965, 1.39, 5.139], [8.99, 4.945, 5.949], [7.162, 9.498, 6.214], [0.919, 1.646, 5.815], [6.76, 5.63, 10.214], [4.926, 0.019, 7.249], [0.711, 8.987, 6.056], [11.301, 8.065, 3.67], [6.178, 10.11, 9.046], [5.628, 5.058, 2.38], [9.02, 5.872, 11.67], [10.397, 2.5, 7.653], [9.267, 11.101, 2.026], [9.293, 5.454, 8.69], [4.62, 8.175, 11.372], [8.685, 3.05, 11.606], [1.799, 4.813, 9.526], [10.531, 0.947, 10.094], [3.884, 1.173, 0.437], [4.28, 2.103, 8.971], [8.186, 8.343, 3.726], [3.656, 10.304, 0.529], [4.499, 0.123, 2.735], [4.173, 5.242, 7.781], [6.216, 9.135, 1.7], [10.09, 8.444, 1.218], [8.803, 0.041, 7.117], [5.835, 7.333, 3.866], [9.851, 7.412, 6.624], [1.978, 7.202, 10.841], [8.243, 1.745, 2.626]], "Pb": [[4.444, 6.023, 10.287], [11.762, 11.769, 4.712], [8.721, 11.629, 9.636], [10.5, 3.318, 10.188], [11.376, 0.667, 0.285], [1.966, 7.315, 1.206], [7.537, 7.234, 1.839], [0.9, 3.951, 1.502], [7.963, 3.942, 1.692], [2.477, 8.972, 4.584], [4.365, 2.945, 1.911], [5.184, 3.41, 7.024]], "Te": [[7.64, 0.008, 2.179], [7.027, 2.455, 10.895], [4.626, 11.799, 4.587], [5.195, 0.361, 9.081], [5.911, 9.453, 11.829], [5.692, 9.172, 7.467], [8.226, 6.763, 10.185], [4.788, 5.78, 3.915], [2.836, 11.812, 1.264], [11.496, 6.181, 3.958], [11.051, 9.392, 11.718], [2.938, 6.654, 7.374], [1.77, 3.113, 5.038], [8.72, 1.937, 7.014], [0.158, 9.57, 7.962], [0.503, 6.248, 10.108], [10.314, 5.601, 7.109], [10.262, 2.686, 3.772]], "Zn": [[6.512, 9.374, 3.782], [8.38, 10.901, 5.578], [10.529, 6.555, 0.751], [10.852, 8.685, 5.507], [9.729, 9.353, 2.978], [1.396, 3.678, 8.043], [11.493, 0.989, 8.395]]}}, "structure_relaxed_by_dft": {"cubic_cell_side_angstrom": 12.011, "positions_angstrom": {"La": [[2.475, 2.253, 10.779], [2.456, 9.685, 10.508], [2.428, 0.375, 7.352], [7.552, 6.99, 5.73]], "O": [[1.217, 6.069, 3.215], [7.995, 1.767, 8.792], [1.48, 4.486, 6.317], [11.78, 3.695, 4.456], [7.245, 11.359, 3.968], [0.037, 11.567, 7.244], [2.993, 3.865, 0.429], [0.576, 7.541, 8.556], [6.31, 2.867, 0.647], [1.236, 2.004, 8.719], [10.056, 10.219, 4.874], [2.853, 11.459, 5.138], [0.364, 5.874, 0.352], [11.459, 1.555, 2.726], [3.401, 2.533, 6.073], [1.621, 0.061, 11.772], [3.753, 7.495, 5.861], [0.223, 2.682, 11.698], [5.911, 5.041, 5.251], [0.647, 9.243, 0.601], [6.528, 7.546, 7.792], [4.843, 9.946, 4.538], [1.947, 10.063, 8.21], [7.373, 8.268, 11.492], [10.43, 5.575, 2.496], [10.894, 7.744, 10.887], [3.75, 7.755, 8.725], [7.494, 0.627, 11.315], [3.576, 11.673, 9.645], [0.092, 10.059, 10.06], [10.06, 1.366, 5.107], [8.975, 4.927, 5.933], [7.173, 9.513, 6.242], [0.949, 1.672, 5.814], [6.72, 5.635, 10.209], [4.967, 0.094, 7.29], [0.726, 9.002, 6.133], [11.327, 8.027, 3.703], [6.266, 10.156, 9.056], [5.698, 5.034, 2.411], [8.974, 5.868, 11.653], [10.365, 2.544, 7.614], [9.308, 11.084, 2.059], [9.154, 5.423, 8.662], [4.581, 8.266, 11.367], [8.78, 2.996, 11.659], [1.776, 4.947, 9.515], [10.574, 0.986, 10.037], [3.895, 1.135, 0.453], [4.315, 2.12, 9.055], [8.194, 8.343, 3.763], [3.618, 10.32, 0.623], [4.463, 0.111, 2.784], [4.117, 5.277, 7.791], [6.21, 9.109, 1.689], [10.03, 8.398, 1.25], [8.872, 0.037, 7.086], [5.838, 7.334, 3.866], [9.872, 7.35, 6.646], [1.929, 7.308, 10.86], [8.315, 1.702, 2.656]], "Pb": [[4.39, 6.092, 10.314], [11.809, 11.742, 4.79], [8.799, 11.628, 9.591], [10.552, 3.324, 10.196], [11.395, 0.654, 0.258], [1.901, 7.379, 1.217], [7.627, 7.257, 1.801], [0.936, 3.955, 1.462], [7.99, 3.942, 1.739], [2.48, 9.0, 4.622], [4.401, 2.934, 1.894], [5.205, 3.464, 7.075]], "Te": [[7.695, 11.993, 2.199], [7.122, 2.423, 10.95], [4.663, 11.813, 4.625], [5.225, 0.388, 9.121], [5.916, 9.472, 11.855], [5.726, 9.223, 7.505], [8.195, 6.74, 10.158], [4.827, 5.773, 3.912], [2.831, 11.848, 1.321], [11.514, 6.14, 3.939], [10.963, 9.399, 11.774], [2.917, 6.706, 7.386], [1.811, 3.128, 5.049], [8.712, 1.915, 6.986], [0.129, 9.592, 8.011], [0.482, 6.346, 10.108], [10.26, 5.531, 7.14], [10.344, 2.639, 3.738]], "Zn": [[6.49, 9.351, 3.747], [8.408, 10.879, 5.577], [10.53, 6.513, 0.704], [10.903, 8.632, 5.551], [9.77, 9.34, 3.038], [1.466, 3.759, 8.05], [11.53, 1.062, 8.323]]}}, "run_times": ["melt and quench on the learned potential PET-MAD-S 1.6 (with VASP's single points, to correct its pressure), 6 runs (100 to 102 atoms): 9,686 to 11,085 s each on 4 vCPUs (AMD EPYC).", "r²SCAN+rVV10 relaxation in VASP, 6 runs (100 to 102 atoms): 1,116 to 7,314 s each on 16 vCPUs (AMD EPYC, Intel Xeon).", "r²SCAN response to a field in VASP, with no result: 11,884 s on 16 vCPUs (AMD EPYC).", "r²SCAN+rVV10 elastic constants in VASP, 6 runs (100 to 102 atoms): 2,637 to 4,667 s each on 16 vCPUs (AMD EPYC, Intel Xeon).", "HSE06 levels in VASP, 4 runs (100 to 102 atoms): 367 to 659 s each on 16 vCPUs (AMD EPYC, Intel Xeon).", "r²SCAN optical spectrum in VASP, 4 runs (100 to 102 atoms): 1,505 to 1,988 s each on 16 vCPUs (AMD EPYC, Intel Xeon).", "r²SCAN response to a field in VASP, 3 runs (100 to 102 atoms): 2,892 to 5,524 s each on 16 vCPUs (AMD EPYC).", "r²SCAN response to a field in VASP (again, by damped steps, as the Born charges had missed their sum rule), 2 runs (100 to 102 atoms): 2,295 to 5,733 s each on 16 vCPUs (AMD EPYC, Intel Xeon).", "r²SCAN+rVV10 force constants in VASP, 3 runs (100 to 102 atoms): 1,653 to 2,044 s each on 16 vCPUs (AMD EPYC, Intel Xeon)."]}